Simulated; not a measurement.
{"formula": "Hf0.733Ta0.267C", "space_group": "Fm-3m", "property": "random alloy", "of": {"alloy": "Hf1-xTaxC", "x": 0.267}, "method": {"name": "r²SCAN on a special quasirandom cell of 60 atoms, at 0 K and without the entropy of mixing", "program": "The DFT code, and icet 4.0 for the arrangement", "known_error": "We have no test on such alloys, and in our tests on six alloys of two metals, the mixing energy missed the measured or fitted one by 17 meV per atom on average, and by 48 in Cu–Au."}, "notes": ["Neither end member was found to have moments, and the cell was calculated without spin.", "The distances are means over each shared site's 6 nearest atoms.", "The formation energy is relative to hcp Hf, bcc Ta and graphite.", "Our list of phases has no other structure of this formula, so none was compared."], "structure": {"cell": {"a": 4.587}, "sites": [[{"Hf": 0.733, "Ta": 0.267}, "4a", 0, 0, 0], ["C", "4b", 0.5, 0.5, 0.5]], "relaxed_in": "r²SCAN", "starting_structure": "one between the relaxed HfC and TaC, both begun in the structure of HfC, which is a calculated one from the Materials Project"}, "values": {"mixing_energy_meV_per_atom": -31.5, "interaction_parameter_eV_per_shared_site": -0.322, "formation_energy_eV_per_atom": -1.011, "density_g_per_cm3": 13.16, "volume_Å3_per_atom": 12.06, "volume_above_vegards_law_percent": -0.4, "mean_nearest_neighbour_distances_Å": {"Hf–C": 2.3, "Ta–C": 2.26}}, "ground_state": {"method": "r²SCAN", "program": "dft", "energy_above_hull_meV_per_atom": 4}, "notes_on_the_results": {"notes": ["Among measured and predicted phases the hull is of Hf3TaC4 (Cmmm) and HfTaC2 (R-3m), and lies 35 meV per atom below the end members in this structure, from which the mixing energy is taken.", "The mixing energy takes the end members on the cell's own k-points, and would be −30.8 meV per atom with them on their usual meshes. In our tests on small cells of metals, the k-points left errors of up to 4 meV per atom in the mixing energy.", "The structure is the supercell's average, in HfC's symmetry, and the atoms lie up to 0.06 Å from its sites. A learned potential took the relaxation's first steps, and DFT finished it."]}, "run_times": {"this_property": ["r²SCAN single point, 10 runs (2 atoms): from 1 s (13×13×13 k-mesh, light settings) to 11 s (4,500 k-points) on 4 vCPUs (Intel Xeon), summing to 44 s.", "r²SCAN single point (60 atoms, 150 k-points): 11 min on 16 vCPUs (Intel Xeon).", "r²SCAN relaxation, 4 runs (2 atoms): from 4 s (16×16×16 k-mesh, 3 steps) to 12 s (20×20×20 k-mesh, 4 steps) on 4 vCPUs (Intel Xeon), summing to 31 s.", "r²SCAN relaxation (60 atoms, 4×4×4 k-mesh, 5 steps): 33 min on 16 vCPUs (Intel Xeon).", "r²SCAN single point with band energies, 2 runs (2 atoms): 3 s (2,000 k-points, bands at 298 k-points) and 4 s (12×12×12 k-mesh, bands at 256 k-points) on 4 vCPUs (Intel Xeon).", "r²SCAN single point with density of states (2 atoms, 5,488 k-points): 3 s on 4 vCPUs (AMD EPYC).", "r²SCAN+SOC single point with density of states (2 atoms, 5,488 k-points): 10 s on 4 vCPUs (AMD EPYC).", "The learned potential PET-MAD, first guess at the structure, which DFT may not use (2 atoms): 13 s on 4 vCPUs (AMD EPYC).", "The learned potential PET-MAD, relaxations of the shaken end members, with the choice of their supercell (60 atoms): 29 s on 4 vCPUs (AMD EPYC).", "icet and the learned potential PET-MAD, search for a special quasirandom structure, and its relaxation to start DFT from (60 atoms): 27 s on 4 vCPUs (AMD EPYC).", "Together these used 12 vCPU-hours.", "Of these, the runs added for a random alloy's supercell used 12 vCPU-hours.", "Its runs, timed or not, include those on its pure end members."]}}